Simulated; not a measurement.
{"step": "Si2H6* → SiH3SiH2* + H*", "covered_by": "acac*, 3 in the cell, or 1.9 a nm²", "abbreviations": {"acac": "acetylacetonate, C5H7O2"}, "face": "Ru(0001)", "about": "Part of a network of reactions for the thermal atomic layer deposition of Ru on itself. The slab was cut from the crystal at rev-vdW-DF2's lattice (a = 2.711, c = 4.276 Å), and is 6.4 Å thick, with its lowest 50% of atoms held. In rev-vdW-DF2's tests of this slab with Cl, CO and an adatom, a finer k-mesh than the energies' moved an energy of adsorption by up to 0.01 eV (0.5%), a wider cell (where the site was the same) by 0.01 eV (0.6%), and more held layers by 0.07 eV (3.3%), where the percentages are of those energies' mean size.", "method": "Plane-wave PAW DFT in our DFT code. rev-vdW-DF2 made the structures and vibrations, from starts that learned potentials proposed, and r²SCAN+rVV10, optB88-vdW and RPBE are single points on those structures. optB88-vdW is close kin to rev-vdW-DF2, so their agreement shows little. RPBE has no dispersion, so it binds large fragments too weakly, to the slab and to each other. A star marks what is adsorbed. Energies are electronic, with no zero-point energy unless they say so. PET-MAD ran with D3 dispersion. The slab is Ru100, with its lowest 50 atoms held, in a cell of 1.59 nm² by 25 Å, with a dipole correction. Its k-mesh is 2×2 shifted for structures and 3×3 shifted for energies, which are extrapolated from a Gaussian smearing of 0.2 eV. Each energy had a search for lower electronic states. rev-vdW-DF2's also tested for a magnet, and the other methods have spin only where it found one. In a bond or a structure the slab's atoms are marked (s) and the layer's (l), and z is from the slab's highest atom under the layer alone. Atoms count as bonded within 1.22 times the sum of their covalent radii plus 0.1 Å, and hollows of different stacking aren't told apart. Wavenumbers are with the slab held still, so by the reduced mass the stretch of a bond to one of its atoms is too low, by up to about half where that atom is much the lighter. The layer is held still too, so the stretch of a heavy atom's bond to one of its light atoms can be several times too low. The layer's copies are spectators, and whatever the equation names is added to them. Every structure has that same count, which stay whole on the slab but are arranged anew, and its energy is taken against the layer alone, as its own search arranged it, which needn't be the lowest way. What is added can squeeze the spectators into the rest of a small cell, which can cost more than on a wide face at this coverage. Only a metal atom that is added, bare or in a complex, may bond to spectators, and not if one of its ligands is their like. Any other bond to one counts as another species, and so as another step. Whether such a layer would form, or last at a process's temperature, isn't tested here. Each reactant and product is at its lowest found, in a cell of its own with the whole layer. But Si2H6* was sought by landing the free molecule, so a lower form may lie behind a barrier. A path may pass through such a form, and the values still count from the given one.", "the_layer_alone_in_rev-vdW-DF2": {"copies_by_their_bonds": {"C to 1 Ru (×2); C to 2 Ru; O to 2 Ru (×2)": 3}}, "search": "The learned potential PET-MAD began 18 scans and 40 guesses with the bonds half made, tried tops in 32 further arrangements of the spectators, and refined the lowest. DFT tried 3 of its lowest paths, and a lower one may exist. Moves between sites, of the spectators too, are taken to be faster than the step.", "known_errors": ["Against 15 barriers of small molecules on Ru, Rh, Ir and NiAl, derived from measurements (three are those of functionals that match molecular beams, one of them RPBE), the mean absolute error was 0.41 eV (46% of the mean size) in rev-vdW-DF2, 0.50 (55%) in r²SCAN+rVV10, 0.35 (39%) in optB88-vdW and 0.16 (18%) in RPBE. On average rev-vdW-DF2 put the 7 from the gas 0.56 eV (77%) too low, the 5 splittings on the surface 0.29 eV (31%) too low and the 3 recombinations 0.28 eV (22%) too high. In rev-vdW-DF2, 29 differences between them of over 0.2 eV (0.87 on average) were 58% off, and 86% had the right sign. So rev-vdW-DF2 missed our pass mark (0.2 eV and 25%, with differences under 50% off and 85% right in sign). RPBE met it. Trends between faces are barely tested. No measured case had a halogen, a precursor or a large ligand, or was on Mo or a silicide.", "That check is of clean faces. Among spectators only two values were checked, water's binding among O on Ru and CO's barrier to burning among O on Rh (with 0.44 of a layer, against the measured 0.5), and the mean absolute error was 0.18 eV (20% of the mean size) in rev-vdW-DF2, 0.33 (37%) in r²SCAN+rVV10, 0.18 (21%) in optB88-vdW and 0.27 (30%) in RPBE. These are too few for a pass.", "A lower arrangement may exist. A fragment that is no step's reactant has seldom had such a start.", "Of 161 random states and tops on covered faces, a search twice as long from another seed found one lower by over 0.1 eV for 29 (18%), by 1.12 eV at most, and only a higher one for 25. It found one for 1 of the 2 that had none.", "In 14 random cases with no spin in the narrower cells, VASP's r²SCAN+rVV10 gave the saddles' heights over their two ends within 0.008 eV of this program's on average (1.0% of their mean size), and 0.04 eV at worst."], "outcome": "The top is a saddle that was converged on DFT's forces, with a negative curvature along its mode. DFT relaxations from its two sides gave the structures before and after it. Those could stop at 0.05 eV/Å, so either may be a shelf and no true minimum.", "top_above_the_reactants_eV": {"covered": {"rev-vdW-DF2": 0.01, "r²SCAN+rVV10": 0.02, "optB88-vdW": 0.01, "RPBE": 0.03, "range": "0.02 eV, of values near zero (0.01 eV without RPBE)"}}, "top_above_the_free_molecule_eV": {"covered": {"rev-vdW-DF2": -4.63, "r²SCAN+rVV10": -5.36, "optB88-vdW": -4.3, "RPBE": -3.13, "range": "2.23 eV, 51% of their mean size (1.06 eV without RPBE)", "signs": "agree"}}, "top_above_the_products_eV": {"covered": {"rev-vdW-DF2": 0.12, "r²SCAN+rVV10": 0.18, "optB88-vdW": 0.12, "RPBE": 0.26, "range": "0.14 eV, 82% of their mean size (0.06 eV without RPBE)"}}, "reaction_energy_eV": {"covered": {"rev-vdW-DF2": -0.11, "r²SCAN+rVV10": -0.17, "optB88-vdW": -0.11, "RPBE": -0.24, "range": "0.13 eV, 83% of their mean size (0.06 eV without RPBE)", "signs": "agree"}}, "entrance": "PET-MAD pressed the molecule through the layer onto the slab and lifted it off in several ways, and DFT relaxed only the highest point of the lowest one or two, with the height of its centre held and springs that keep its bonds from stretching far, which can raise it. A point whose layer then moved by over 0.8 Å is passed over, so the easiest way in may be lower. It lay 5.9 Å from the slab, and at -0.03 eV against the free molecule in rev-vdW-DF2. So no clear barrier over the gas was seen, but the potential may hide one further in. The layer moved by up to 0.7 Å in that relaxation, so a point further in may lie higher.", "rates": {"about": "By transition-state theory, at kT/h over the highest in free energy of the top and the two sides, with no tunnelling, diffusion or count of equivalent paths. Where two fragments meet, a constant is per site, and is to be multiplied by both coverages. The adsorbate's atoms vibrate harmonically on a rigid slab, with imaginary modes and those under 50 cm⁻¹ raised to that, which understates the entropy of what is loosely bound. They leave out the layer's own vibrations and the entropy of its arrangements.", "°C": [200, 300, 400], "forward": {"rev-vdW-DF2_zero_point_change_to_the_top_eV": -0.03, "rev-vdW-DF2_prefactor_over_the_top_at_300_°C_per_s": "8.1e+12", "log10_rate_constant_per_s": {"rev-vdW-DF2": [13.0, 13.1, 13.1], "r²SCAN+rVV10": [13.0, 13.0, 13.1], "optB88-vdW": [13.0, 13.1, 13.1], "RPBE": [12.9, 12.9, 13.0], "range": [0.1, 0.2, 0.1], "range_without_RPBE": [0.0, 0.1, 0.0]}}, "backward": {"rev-vdW-DF2_zero_point_change_to_the_top_eV": -0.01, "rev-vdW-DF2_prefactor_over_the_top_at_300_°C_per_s": "1.1e+13", "log10_rate_constant_per_s": {"rev-vdW-DF2": [11.8, 12.1, 12.3], "r²SCAN+rVV10": [11.1, 11.6, 11.8], "optB88-vdW": [11.8, 12.1, 12.3], "RPBE": [10.3, 10.8, 11.2], "range": [1.5, 1.3, 1.1], "range_without_RPBE": [0.7, 0.5, 0.5]}}, "from_the_gas": {"about": "Of an ideal gas that is trapped at every collision, and then either leaves or takes this step, on 15 sites a nm². It assumes a free way to where the path begins, which may be a ready hole in the layer, so the real chance may be orders of magnitude lower.", "collisions_per_site_and_s_at_10_Pa": [10000.0, 9300.0, 8600.0], "log10_chance_per_collision_if_the_way_in_is_free": {"rev-vdW-DF2": [0.0, 0.0, 0.0], "r²SCAN+rVV10": [0.0, 0.0, 0.0], "optB88-vdW": [0.0, 0.0, 0.0], "RPBE": [0.0, 0.0, 0.0], "range": [0.0, 0.0, 0.0], "range_without_RPBE": [0.0, 0.0, 0.0]}}}, "in_rev-vdW-DF2": {"apart": {"Si2H6*": "Si to 3 Ru (×2); H to 1 Ru (×4)", "H*": "H to 3 Ru", "SiH3SiH2*": "Si to 3 Ru (×2); H to 1 Ru (×3)"}, "along_the_path": {"before": {"eV_against_the_top_on_the_structures_mesh": -0.01, "parting_Si5–H6_Å": 1.86, "bonded": "Si to 3 Ru (×2); H to 1 Ru (×4)"}, "top": {"eV_against_the_top_on_the_structures_mesh": 0.0, "parting_Si5–H6_Å": 2.18, "bonded": "Si to 3 Ru (×2); H to 1 Ru (×4)"}, "after": {"eV_against_the_top_on_the_structures_mesh": -0.15, "parting_Si5–H6_Å": 3.13, "bonded": "Si to 3 Ru (×2); H to 1 Ru (×3); H to 2 Ru"}}, "at_the_top": {"bonds_to_the_slab_Å": {"Si1–Ru(s)": [2.34, 2.34, 2.43], "H2–Ru(s)": [1.71], "H4–Ru(s)": [1.69], "Si5–Ru(s)": [2.34, 2.36, 2.36], "H6–Ru(s)": [1.66], "H8–Ru(s)": [1.68]}, "own_bonds_Å": {"Si1–H2": 1.77, "Si1–H3": 1.5, "Si1–H4": 1.83, "Si1–Si5": 2.89, "Si5–H7": 1.5, "Si5–H8": 1.82}, "bader_charge_e": 0.54, "bader_charges_e": {"Si1": 1.55, "H2": -0.39, "H3": -0.63, "H4": -0.28, "Si5": 1.41, "H6": -0.18, "H7": -0.63, "H8": -0.3}, "work_function_eV": {"the_layer_alone": 4.08, "with_it": 3.94}, "wavenumbers_cm-1": "272i 193 219 232 272 358 363 379 381 388 402 555 564 574 594 763 776 911 1696 1731 1789 1814 2103 2113", "to_the_nearest_spectators_Å": ["H2–H(l) 2.14", "Si5–O(l) 3.36", "Si1–O(l) 3.36"], "structure_Å": "Si1 0.00 0.00 1.68; H2 1.60 -0.77 1.64; H3 0.00 0.03 3.18; H4 0.18 1.82 1.57; Si5 -1.36 -2.55 1.64; H6 0.49 -3.71 1.53; H7 -1.32 -2.63 3.14; H8 -2.95 -3.42 1.57; Ru(s) -1.36 -0.87 -0.02; Ru(s) 1.45 -0.89 -0.06; Ru(s) 0.05 1.54 -0.09; Ru(s) -2.77 -3.25 -0.09; Ru(s) 0.13 -3.29 -0.03; H(l) 2.82 -1.37 3.29; O(l) -1.43 -5.89 1.95; O(l) -3.02 1.42 2.06"}}, "notes": ["Some of the clean face's values are from a cell of another width."], "doubts": ["Some of these results are doubtful; see the notes after them."], "notes_on_the_results": {"doubts": ["On PET-MAD 32 of 56 starts of Si2H6* broke up, so it may split where it reaches the slab, as most of those starts put it in a ready hole in the layer. Its state is only the lowest that stayed whole.", "In rev-vdW-DF2 1 of 4 starts of SiH3SiH2* didn't stay as they were. The lowest of those became SiH2SiH2* + H*, 0.34 eV below the given state, which may be short-lived.", "In rev-vdW-DF2 1 of 2 starts of SiH3SiH2* on the clean face didn't stay as they were. The lowest of those became SiH2SiH2* + H*, 0.40 eV below the given state, which may be short-lived."]}, "run_times": ["a search for a fragment's layers with the learned potential PET-MAD (226 atoms): 8,138 s on 16 vCPUs (AMD EPYC).", "anneals by molecular dynamics, and relaxations with a learned potential, and not DFT (142 atoms): 126 s on one shared H100.", "relaxations with a learned potential, and not DFT (142 atoms): 2 s on one shared H100.", "rev-vdW-DF2 relaxation of a slab in our DFT code, 4 runs (142 atoms): 191 to 346 s each on 16 vCPUs (AMD EPYC, Intel Xeon).", "rev-vdW-DF2 single point on a slab in our DFT code, with a search for lower electronic states, 4 runs (142 to 150 atoms): 81 to 1,373 s each on 16 vCPUs (AMD EPYC, Intel Xeon).", "a search for a fragment's poses with the learned potential PET-MAD (108 atoms): 309 s on 16 vCPUs (AMD EPYC).", "a search for a fragment's poses among spectators with the learned potential PET-MAD (150 atoms): 1,727 s on 16 vCPUs (AMD EPYC).", "a search for a step's saddles with the learned potential PET-MAD (150 atoms): 1,503 s on 16 vCPUs (Intel Xeon).", "rev-vdW-DF2 search for a saddle and its ends in our DFT code, with the learned potential PET-MAD choosing the steps (150 atoms): 2,348 s on 16 vCPUs (AMD EPYC).", "r²SCAN+rVV10 single point on a slab in our DFT code, with a search for lower electronic states, 2 runs (142 to 150 atoms): 417 to 509 s each on 16 vCPUs (AMD EPYC).", "optB88-vdW single point on a slab in our DFT code, with a search for lower electronic states, 2 runs (142 to 150 atoms): 172 to 190 s each on 16 vCPUs (AMD EPYC).", "RPBE single point on a slab in our DFT code, with a search for lower electronic states, 2 runs (142 to 150 atoms): 108 to 133 s each on 16 vCPUs (AMD EPYC).", "rev-vdW-DF2 force constants of an adsorbate by finite differences in our DFT code, 2 runs (150 atoms): 1,021 to 1,114 s each on 16 vCPUs (AMD EPYC)."]}